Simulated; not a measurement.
{"series": "Displacing an atom A, bonded to 6 X, in crystals AX2 of the 2H structure, with the kick's direction fixed (about 3° off [1 0 −1 0], 65° from pointing at a bonded neighbour)", "what_changes": "the crystal", "about": "These values are gathered from the members' own records, and the series may have further members that aren't given here. A pair of members is compared in the methods that have both. The methods disagree on it if two put it in opposite orders, each by more than any stated margin, and it's otherwise too close to tell if one is within that margin. Signs are counted likewise. A percentage is null where the mean size is within the margin. Agreement between methods doesn't show that they're right.", "quantities": [{"quantity": "the threshold displacement energy for any lasting damage, in eV", "methods_and_checks": ["Molecular dynamics in r²SCAN, in VASP, from rest, in cells of about 140 to 200 atoms. The damage may be among any of the crystal's elements, and not only the struck one. In crystals of this sort these thresholds haven't been checked against measurements. In oxides, the same method's least thresholds for O came out 60% and 72% under two measured ones."], "members": [{"member": "Mo in MoS2", "note": "In this direction the damage was watched three times as long as in others, since that of one kick had healed, or seemed to change, after the usual time. This is the bulk crystal, in which the next layer stops an atom that would leave a monolayer. At 51.4 eV a site of Mo is filled only by an atom of S that is 0.53 bonds from it, and could also be called empty, so the threshold for a vacancy may rest on our rule for an empty site.", "r²SCAN": 49.1}, {"member": "W in WS2", "note": "This is the bulk crystal, in which the next layer stops an atom that would leave a monolayer. At 35.7 eV a site of W is filled only by an atom of S that is 0.52 bonds from it, and could also be called empty, so the threshold for a vacancy may rest on our rule for an empty site. At 106.0 eV a site of W is filled only by an atom of S that is 0.52 bonds from it, and could also be called empty, so the threshold for a vacancy may rest on our rule for an empty site. The damage at 35.7 eV lies in a narrow window, since the next stronger kick that was tried, 42.8 eV, left none.", "r²SCAN": 34.2}, {"member": "W in WSe2", "note": "This is the bulk crystal, in which the next layer stops an atom that would leave a monolayer.", "r²SCAN": 28.4}]}, {"quantity": "the threshold displacement energy for a vacancy and an interstitial, in eV", "methods_and_checks": ["Molecular dynamics in r²SCAN, in VASP, from rest, in cells of about 140 to 200 atoms. The damage may be among any of the crystal's elements, and not only the struck one. In crystals of this sort these thresholds haven't been checked against measurements. In oxides, the same method's least thresholds for O came out 60% and 72% under two measured ones."], "members": [{"member": "Mo in MoS2", "note": "In this direction the damage was watched three times as long as in others, since that of one kick had healed, or seemed to change, after the usual time. This is the bulk crystal, in which the next layer stops an atom that would leave a monolayer. At 51.4 eV a site of Mo is filled only by an atom of S that is 0.53 bonds from it, and could also be called empty, so the threshold for a vacancy may rest on our rule for an empty site.", "r²SCAN": 53.8}, {"member": "W in WS2", "note": "None of the kicks that were tried, up to 106.0 eV, left it. This is the bulk crystal, in which the next layer stops an atom that would leave a monolayer. At 35.7 eV a site of W is filled only by an atom of S that is 0.52 bonds from it, and could also be called empty, so the threshold for a vacancy may rest on our rule for an empty site. At 106.0 eV a site of W is filled only by an atom of S that is 0.52 bonds from it, and could also be called empty, so the threshold for a vacancy may rest on our rule for an empty site. The damage at 35.7 eV lies in a narrow window, since the next stronger kick that was tried, 42.8 eV, left none."}, {"member": "W in WSe2", "note": "This is the bulk crystal, in which the next layer stops an atom that would leave a monolayer.", "r²SCAN": 28.4}]}, {"quantity": "the energy stored in the relaxed damage that the weakest damaging kick leaves, in eV", "methods_and_checks": ["Single points in VASP, without spin, on the damage that r²SCAN's molecular dynamics left, relaxed in r²SCAN. The members' damage may be of different kinds. These energies haven't been checked against measurements."], "members": [{"member": "Mo in MoS2", "note": "In this direction the damage was watched three times as long as in others, since that of one kick had healed, or seemed to change, after the usual time. This is the bulk crystal, in which the next layer stops an atom that would leave a monolayer. At 51.4 eV a site of Mo is filled only by an atom of S that is 0.53 bonds from it, and could also be called empty, so the threshold for a vacancy may rest on our rule for an empty site.", "r²SCAN": 9.2, "PBEsol": 8.83, "RPBE": 8.86, "HSE06": 9.85}, {"member": "W in WS2", "note": "This is the bulk crystal, in which the next layer stops an atom that would leave a monolayer. At 35.7 eV a site of W is filled only by an atom of S that is 0.52 bonds from it, and could also be called empty, so the threshold for a vacancy may rest on our rule for an empty site. At 106.0 eV a site of W is filled only by an atom of S that is 0.52 bonds from it, and could also be called empty, so the threshold for a vacancy may rest on our rule for an empty site. The damage at 35.7 eV lies in a narrow window, since the next stronger kick that was tried, 42.8 eV, left none.", "r²SCAN": 10.08, "PBEsol": 9.68, "RPBE": 9.8, "HSE06": 10.76}, {"member": "W in WSe2", "note": "This is the bulk crystal, in which the next layer stops an atom that would leave a monolayer.", "r²SCAN": 9.06, "PBEsol": 8.72, "RPBE": 9.03, "HSE06": 9.64}], "agreement": {"margin": 0.2, "all methods": {"on_each_member's_sign": {"agree": 3, "disagree": 0}, "on_each_pair's_order": {"agree": 2, "disagree": 0, "too_close_to_tell": 1}}, "PBEsol against r²SCAN": {"on_each_member's_sign": {"agree": 3, "disagree": 0}, "on_each_pair's_order": {"agree": 2, "disagree": 0, "too_close_to_tell": 1}, "mean_difference": -0.37, "mean_absolute_difference_as_percent_of_the_mean_size": 3.9, "mean_absolute_difference_in_changes_between_members_as_percent_of_their_mean_size": 5.9}, "RPBE against r²SCAN": {"on_each_member's_sign": {"agree": 3, "disagree": 0}, "on_each_pair's_order": {"agree": 2, "disagree": 0, "too_close_to_tell": 1}, "mean_difference": -0.217, "mean_absolute_difference_as_percent_of_the_mean_size": 2.3, "mean_absolute_difference_in_changes_between_members_as_percent_of_their_mean_size": 30.4}, "HSE06 against r²SCAN": {"on_each_member's_sign": {"agree": 3, "disagree": 0}, "on_each_pair's_order": {"agree": 2, "disagree": 0, "too_close_to_tell": 1}, "mean_difference": 0.637, "mean_absolute_difference_as_percent_of_the_mean_size": 6.7, "mean_absolute_difference_in_changes_between_members_as_percent_of_their_mean_size": 9.8}}}]}